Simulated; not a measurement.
{"formula": "FePa4O10", "space_group": "I4/m", "property": "relaxed structure and formation energy", "method": {"name": "r²SCAN", "program": "dft", "known_error": "On compounds of Pa to Cm in our tests, with or without rVV10, it missed over 50 measured formation enthalpies by 0.07 to 0.08 eV per atom and 147 volumes by 2.2% on average. Its competing phases and elements may have used any of our builds. Put on one zero, their energies agreed within 0.13 meV per atom in nine of ten, but about one magnetic run in fifty ended in another state."}, "notes": ["A learned potential took the relaxation's first steps, and DFT finished it. No distortion of lower symmetry was looked for, except any that an order of spins or orbitals brings, so the crystal may be unstable against one.", "The values with spin–orbit coupling rest on a further run, with no atom moved and the spins started along c. All the others leave it out. With Pa to Cm we haven't tested the coupling's effect on the formation energy against measurement, and it can differ much between functionals and between programs.", "The hull is built from a list of measured and predicted phases of these elements, in the same method. Most of those were relaxed by a learned potential and then loosely by DFT, which in a few left the potential's cell as it was.", "In our tests the cohesive energies of 22 transition metals missed by 0.4 eV per atom on average, and a compound carries its elements' errors in proportion.", "In our tests the cohesive energies of Th to Cm missed by up to 1 eV per atom.", "The states at the Fermi level are averaged over about 0.1 eV.", "A label such as O1 counts that element's sites, in the structure's order.", "Our list of phases has no other structure of this formula, so none was compared.", "Few compounds of Pa have been made, so a missing competing phase is likelier than usual.", "Protactinium has no stable isotope, so this crystal is radioactive.", "r²SCAN puts the filled 5f levels of protactinium too high and the empty ones too low, which can close a gap, and then makes its magnetic order unreliable.", "Without a U, r²SCAN can turn an insulating oxide or halide with moments into a metal.", "r²SCAN can give a metal moments that are too large, or that the real one lacks, and can choose the wrong order.", "r²SCAN puts the magnetic metals Cr, Fe and Co too low in energy beside many of their compounds, so this crystal's energy above the hull may be too high."], "caution": "Some of these results are doubtful; see the notes after them.", "values": {"formation_energy_eV_per_atom": -3.513, "energy_above_hull_meV_per_atom": 79, "cohesive_energy_eV_per_atom": 7.42, "band_gap_eV": 0.0, "states_at_fermi_level_per_eV_per_atom": 0.54, "unenhanced_sommerfeld_coefficient_mJ_per_K2_per_mol_of_atoms": 1.27, "density_g_per_cm3": 9.79, "volume_Å3_per_atom": 12.89, "magnetic_order": "ferrimagnetic", "kind_of_order_is_decided_in_this_method": true, "net_moment_μB_per_formula_unit": 1.0, "formation_energy_with_spin_orbit_eV_per_atom": -3.538, "band_gap_with_spin_orbit_eV": 0.0, "states_at_fermi_level_with_spin_orbit_per_eV_per_atom": 0.78, "dimensions_of_bonding": 3, "is_polar": false, "nearest_neighbours_Å": {"Pa–O": 2.28, "Fe–O": 2.38}, "neighbours": {"Fe": "8 O at 2.38 Å [FeO₈ cube]", "Pa": "8 O at 2.28 to 2.36 Å [PaO₈ cube]", "O1": "4 Pa at 2.36 Å", "O2": "3 Pa (1 at 2.28, 1 at 2.30 and 1 at 2.31 Å) and 1 Fe at 2.38 Å"}, "shortest_distances_of_other_pairs_Å": {"Pa–Pa": 3.75, "Fe–Pa": 3.77}, "lowest_mixture_of_other_formulas": [{"formula": "Pa2O5", "space_group": "R-3m", "share_of_atoms": 0.933, "formation_energy_eV_per_atom": -3.848, "structure_is_from": "our own calculations"}, {"formula": "Fe", "share_of_atoms": 0.067}], "energy_above_that_mixture_meV_per_atom": 79}, "structure": {"cell": {"a": 8.493, "c": 5.363}, "sites": [["Fe", "2a", 0, 0, 0], ["Pa", "8h", 0.2049, 0.398, 0], ["O", "4d", 0, 0.5, 0.25], ["O", "16i", 0.1012, 0.2054, 0.2554]], "relaxed_in": "r²SCAN", "before_relaxation": {"source": "a calculated one from the Alexandria database", "space_group": "I4/m", "cell": {"a": 8.533, "c": 5.399}, "sites": [["Fe", "2a", 0, 0, 0], ["Pa", "8h", 0.2038, 0.3977, 0], ["O", "4d", 0, 0.5, 0.25], ["O", "16i", 0.1006, 0.2034, 0.2539]]}}, "notes_on_the_results": {"notes": ["Through its 8 O, Fe shares edges with 12 Pa. Through its 8 O, Pa shares edges with 3 Fe and 9 Pa.", "The formation energy is relative to ferromagnetic bcc Fe, tetragonal Pa and O₂ molecules.", "The relaxed crystal is itself among the listed phases, one from Alexandria.", "In its magnetic order, a distortion shifts atoms by up to 0.02 Å, which is averaged out in the structure that is given. Before that averaging, half of Fe has 8 O at 2.37 Å and half has 8 O (4 at 2.38 and 4 at 2.39 Å).", "Spin–orbit coupling's change in the states at the Fermi level is so large that it may come from a sharp peak in the density of states, and is then unreliable."]}, "run_times": {"relaxation_and_ground_state": ["The learned potential PET-OMat, first guess at the structure, which DFT may not use (15 atoms): 7 s on 4 vCPUs (AMD EPYC).", "r²SCAN single point, 6 runs (15 atoms): from 10 s (45 k-points, spin-polarised) to 47 s (81 k-points, spin-polarised, light settings) on 4 vCPUs, summing to 2.4 min.", "r²SCAN single point, 6 runs (spin-polarised): from 13 s (15 atoms, 192 k-points, light settings) to 5.3 min (30 atoms, 280 k-points) on 16 vCPUs, summing to 11 min.", "r²SCAN relaxation, 4 runs (spin-polarised): from 25 s (15 atoms, 256 k-points, 7 steps) to 2.3 min (15 atoms, 500 k-points, 2 steps) on 16 vCPUs, summing to 6.1 min.", "r²SCAN single point (30 atoms, 48 k-points, spin-polarised, light settings): 19 s on 16 vCPUs (Intel Xeon).", "r²SCAN single point with band energies, 2 runs (30 atoms, 280 k-points, spin-polarised): 7.0 min (bands at 67 k-points) and 9.9 min (bands at 304 k-points) on 16 vCPUs (Intel Xeon).", "r²SCAN single point with density of states (30 atoms, 60 k-points, 480-point k-mesh for the density of states, spin-polarised): 2.0 min on 16 vCPUs (Intel Xeon).", "r²SCAN+SOC single point with density of states (30 atoms, 60 k-points, 480-point k-mesh for the density of states): 11 min on 16 vCPUs (Intel Xeon).", "Together these used 13 vCPU-hours."]}}